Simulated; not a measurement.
{"subject": "Diffusion of one Al adatom on Ta(110) under 3% of biaxial compression", "series": ["Adatoms on Ta(110) under 3% of biaxial compression, in which the adatom changes", "Al adatoms on Ta(110), under strain, in which the biaxial strain changes"], "substrate": "The cell has Ta₆₄ and one adatom, in 11.07 × 11.07 Å at 109°, and is 22.5 Å high. It was cut from the bcc crystal (a = 3.294 Å in r²SCAN+rVV10), with close-packed rows along x, and its lowest 32 atoms are held. The clean slab was relaxed in each semilocal method, also from one random shake, which found nothing lower by over 0.02 eV. No other reconstruction was tried, whatever the real face does.", "method": {"r²SCAN+rVV10": "Plane-wave PAW in the DFT code, with a cutoff of 450 eV (the middle of a smooth one), 3 × 3 k-points centred on Γ, Gaussian smearing of 0.15 eV extrapolated to zero, and a dipole correction. Sites and saddles were run without spin, unless a test of each found a lower magnetic state. Each site and saddle is converged to 0.03 eV/Å on DFT's own forces, and each saddle's DFT curvature along its path is negative or nearly zero, unless a doubt says otherwise. Forces had an SCF tolerance of 1e-6 eV an atom, which is looser than the default. Each energy had the default, and the program's search for lower electronic states.", "PBEsol": "Converged in the same way at its own lattice constant (-0.4%), with a cutoff of 420 eV. Its points began at r²SCAN+rVV10's, and it had no search of its own for other sites or paths.", "RPBE": "Converged in the same way at its own lattice constant (+1.4%), with a cutoff of 420 eV. Its points began at r²SCAN+rVV10's, and it had no search of its own for other sites or paths.", "search": "The learned potential PET-MAD-S v1.6.0, corrected to this case's 13 r²SCAN+rVV10 points, proposed the structures. From 6 unlike places it found 1 site and traced 2 paths between sites, and 2 exchanges with one surface atom, of which DFT followed the lowest if it came within about 0.6 eV of the hops. Every energy here is DFT's, but which sites a saddle joins, and the stability of each point in other directions, rest on that corrected potential. An exchange that DFT didn't follow can still end far below the adatom's lowest site.", "left_out": "The energies have no zero-point or thermal part, and no spin–orbit coupling. The cell is neutral, and the surface has no defects but those named."}, "known_errors": ["No measurement on a strained, capped, alloyed or partly covered metal was compared. Against 87 measured barriers on flat faces, mostly of metals, r²SCAN+rVV10's median error is 26% (0.08 eV), more often too high than too low, which misses our mark of 20%. Between cases that share an adatom or a substrate and differ by over 0.1 eV, it has the right order in 169 of 186 pairs, with a mean error of 47% of the mean difference. The measurements have errors too, and those of different laboratories sometimes differ severalfold. On the 67 that all three have, the median errors are 25% in r²SCAN+rVV10, 26% in PBEsol and 19% in RPBE.", "Against 26 measured adsorption energies of metal atoms, nearly all on metals, r²SCAN+rVV10's median error is 26% (0.53 eV; always guessing the measured median gives 15%), and it binds too strongly in 21. That misses our mark of 10%.", "A harder search from other starts, begun on another potential, was made for 24 random cases of this sort. It changed none of 31 barriers by over 0.03 eV, and 2 more had a value in only one of the searches. Rearranged structures are only met by chance, and it met one over 0.1 eV below the usual search's lowest in 1 of those cases. In one its lowest site was 1.6 eV (20%) higher.", "In 15 random cases on flat metals, two more layers with a finer k-mesh and more vacuum changed barriers by a mean of 0.01 eV (2% of their mean size) and at most 0.03 eV, and adsorption energies by a mean of 0.04 eV (1% or less of their mean size) and at most 0.14 eV. In 1 case the larger cell gave no barrier. In one more the two cells' lowest sites were unlike structures, 2.8 eV apart.", "In 11 random cases on flat metals, a wider cell changed barriers by a mean of 0.01 eV (3% of their mean size) and at most 0.07 eV, and adsorption energies by a mean of 0.04 eV (1% of their mean size) and at most 0.11 eV. In one more the two cells' lowest sites were unlike structures, 1.1 eV apart."], "meanings": "An adsorption energy is from the clean slab and the free atom, and is negative where the atom binds. A barrier for hopping is the highest saddle on the lowest route that was found from the adatom's lowest site to a copy of it, less that site's energy. A structure counts as rearranged, and not as a site, if an atom of the slab has left its place, or if the adatom lies over 2 Å below where it would touch the slab from above (by covalent radii).", "energies_eV": {"barrier for hopping, in the easiest direction": {"r²SCAN+rVV10": 0.276, "PBEsol": 0.297, "RPBE": 0.277}, "adsorption energy": {"r²SCAN+rVV10": -3.986, "PBEsol": -3.903, "RPBE": -3.328}}, "agreement_between_methods": ["The barrier for hopping spans 0.021 eV among these 3 methods, or 7% of their mean size.", "The adsorption energy spans 0.658 eV among these 3 methods, or 18% of their mean size.", "They agree on the sign of each energy that more than one of them gives."], "rates_per_second": {"about": "At 25, 100, 250 and 400 °C, for crossing one copy of that saddle from the site that its barrier counts from, by transition-state theory with no tunnelling or recrossing. Every method takes r²SCAN+rVV10's prefactors, which treat the adatom alone, on a held slab, as a quantum harmonic oscillator. The prefactors haven't been checked against measurements, and an error of 0.1 eV in a barrier changes a rate 49-fold at 25 °C and 5.6-fold at 400 °C.", "hopping, in the easiest direction": {"prefactor": "4.8e12, 4.7e12, 4.7e12, 4.7e12 (from vibrations of 3.6, 6.0 and 8.3 THz at the site, and 4.6 and 8.3 THz across the saddle)", "r²SCAN+rVV10": "1.0e8, 8.9e8, 1.0e10, 4.0e10", "PBEsol": "4.6e7, 4.6e8, 6.5e9, 2.8e10", "RPBE": "1.0e8, 8.6e8, 1.0e10, 3.9e10", "fastest_over_slowest": "2.3, 1.9, 1.6, 1.4"}}, "routes_in_r²SCAN+rVV10": {"barrier for hopping, in the easiest direction": "Routes of this height span the whole plane. On the corrected potential one of them has 1 move, of 2.8 Å, and advances by (2.8, 0.0) Å."}, "sites_and_saddles_in_r²SCAN+rVV10": {"lowest site": {"place": "a long bridge (the lattice's own site)", "nearest_neighbours_A": "2 Ta at 2.64, 2 Ta at 2.92", "height_over_the_clean_slab's_outermost_atom_A": 1.96, "most_displaced_atom_of_the_slab": "Ta, by 0.15 Å", "adatom's_Bader_charge_e": 0.16, "adatom's_Hirshfeld_moment_muB": 0.0, "change_in_the_work_function_eV": -0.32, "atoms_around_the_adatom_A": "Al 0.00 0.00 0.00; Ta -1.01 -1.42 -1.98; Ta 1.01 1.42 -1.98; Ta -1.81 1.28 -1.90; Ta 1.81 -1.28 -1.90; Ta 0.00 0.00 -4.30"}, "saddle of the hop": {"energy_over_the_lowest_site_eV": 0.276, "place": "a short bridge", "nearest_neighbours_A": "2 Ta at 2.63", "height_over_the_clean_slab's_outermost_atom_A": 2.1, "most_displaced_atom_of_the_slab": "Ta, by 0.14 Å", "adatom's_Bader_charge_e": 0.15, "adatom's_Hirshfeld_moment_muB": 0.0, "change_in_the_work_function_eV": -0.38, "adatom's_rough_share_of_the_motion_along_the_path": 0.98, "atoms_around_the_adatom_A": "Al 0.00 0.00 0.00; Ta 0.54 -1.37 -2.17; Ta -0.54 1.37 -2.17; Ta -2.24 -1.24 -1.99; Ta 2.24 1.24 -2.00; Ta 3.29 -1.31 -2.06; Ta -3.30 1.31 -2.06"}}, "clean_surface": {"work_function_eV": {"r²SCAN+rVV10": 5.13, "PBEsol": 4.97, "RPBE": 4.76}, "top_layer's_d_band_centre_from_the_Fermi_level_eV": {"r²SCAN+rVV10": {"Ta": 1.27}}}, "free_atom": {"moment_muB": {"r²SCAN+rVV10": 1.0, "PBEsol": 1.0, "RPBE": 1.0}}, "run_times": ["r²SCAN+rVV10 relaxation of a bulk metal in the DFT code (1 atoms): 12 s on 8 vCPUs (AMD EPYC).", "r²SCAN+rVV10 relaxation of a clean slab (64 atoms): 727 s on 16 vCPUs (AMD EPYC).", "search for sites and paths on the learned potential PET-MAD-S v1.6.0 (65 atoms): 69 s on 8 vCPUs (Intel Xeon).", "r²SCAN+rVV10 single points that steer the search in the DFT code, 2 runs (65 atoms): 17 to 21 s each on one H100.", "search for sites and paths on the learned potential PET-MAD-S v1.6.0, corrected to the DFT points so far, 2 runs (65 atoms): 174 to 221 s each on 8 vCPUs (Intel Xeon).", "r²SCAN+rVV10 points that settle a minimum, and its search for lower states, in the DFT code (65 atoms): 57 s on one H100.", "r²SCAN+rVV10 points that settle a saddle, and its search for lower states, in the DFT code (65 atoms): 86 s on one H100.", "r²SCAN+rVV10 single point of a clean slab, with the search for lower states, in the DFT code (64 atoms): 2,600 s on 16 vCPUs (Intel Xeon).", "r²SCAN+rVV10 states of a free atom in the DFT code (1 atoms): 222 s on 8 vCPUs (AMD EPYC).", "r²SCAN+rVV10 single points for the adatom's vibrations in the DFT code, 2 runs (65 atoms): 27 to 63 s each on one H100.", "PBEsol relaxation of a bulk metal in the DFT code (1 atoms): 8 s on 8 vCPUs (AMD EPYC).", "PBEsol relaxation of a clean slab, 2 runs (64 atoms): 57 to 420 s each on 16 vCPUs (AMD EPYC, AMD EPYC 9755).", "PBEsol single point of a clean slab, with the search for lower states, in the DFT code (64 atoms): 898 s on 16 vCPUs (AMD EPYC 9755).", "PBEsol states of a free atom in the DFT code (1 atoms): 65 s on 8 vCPUs (AMD EPYC).", "PBEsol points that settle a minimum, and its search for lower states, in the DFT code (65 atoms): 37 s on one H100.", "PBEsol points that settle a saddle, and its search for lower states, in the DFT code (65 atoms): 62 s on one H100.", "RPBE relaxation of a bulk metal in the DFT code (1 atoms): 9 s on 8 vCPUs (AMD EPYC).", "RPBE relaxation of a clean slab, 2 runs (64 atoms): 37 to 647 s each on 16 vCPUs (AMD EPYC, Intel Xeon).", "RPBE single point of a clean slab, with the search for lower states, in the DFT code (64 atoms): 1,625 s on 16 vCPUs (Intel Xeon).", "RPBE states of a free atom in the DFT code (1 atoms): 41 s on 8 vCPUs (AMD EPYC).", "RPBE points that settle a minimum, and its search for lower states, in the DFT code (65 atoms): 32 s on one H100.", "RPBE points that settle a saddle, and its search for lower states, in the DFT code (65 atoms): 49 s on one H100."]}